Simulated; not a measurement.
{"formula": "CsTcHCl6", "space_group": "Cm", "property": "relaxed structure and formation energy", "method": {"name": "r²SCAN+rVV10", "program": "dft"}, "notes": ["The hull is built from a list of measured and predicted phases of these elements, in the same method. Most of those were relaxed by a learned potential and then loosely by DFT, which in a few left the potential's cell as it was.", "In our tests the cohesive energies of 22 transition metals missed by 0.4 eV per atom on average, and a compound carries its elements' errors in proportion.", "The density takes Tc's mass number as 98.", "A label such as Cl1 counts that element's sites, in the structure's order.", "The formation energy is relative to bcc Cs, hcp Tc, H₂ molecules and Cl₂ molecules.", "Our list of phases has no other structure of this formula, so none was compared.", "Technetium has no stable isotope, so this crystal is radioactive.", "Its gap is called direct or indirect in the zone of the magnetic cell, which is twice as large as the crystal's primitive cell and folds its bands.", "Without a U, the gap in r²SCAN+rVV10 of a compound with moments on an open d shell can be several times too narrow.", "r²SCAN+rVV10 can choose the wrong magnetic order, or give one to a crystal that really has none."], "values": {"formation_energy_eV_per_atom": -1.278, "energy_above_hull_meV_per_atom": 49, "cohesive_energy_eV_per_atom": 3.24, "band_gap_eV": 1.82, "gap_is_direct": false, "least_direct_gap_eV": 1.88, "density_g_per_cm3": 2.96, "volume_Å3_per_atom": 27.74, "magnetic_order": "antiferromagnetic", "kind_of_order_is_decided_in_this_method": true, "net_moment_μB_per_formula_unit": 0.0, "dimensions_of_bonding": 3, "is_polar": true, "nearest_neighbours_Å": {"H–Cl": 1.42, "Tc–Cl": 2.34, "Cs–Cl": 3.52}, "neighbours": {"Cs": "10 Cl at 3.52 to 3.68 Å [1 more Cl at 4.34 Å]", "Tc": "6 Cl (4 at 2.34, 1 at 2.37 and 1 at 2.46 Å) [TcCl₆ octahedron]", "H": "2 Cl at 1.42 and 1.74 Å (180° apart)", "Cl1": "1 H at 1.42 Å and 1 Tc at 2.46 Å", "Cl2": "1 H at 1.74 Å, 1 Tc at 2.37 Å and 2 Cs at 3.63 Å", "Cl3 and Cl4": "1 Tc at 2.34 Å and 2 Cs at 3.52 to 3.68 Å"}, "lowest_mixture_of_other_formulas": [{"formula": "Cs2TcCl6", "space_group": "Fm-3m", "share_of_atoms": 0.5, "formation_energy_eV_per_atom": -1.794, "structure_is_from": "the Materials Project"}, {"formula": "TcCl4", "space_group": "Pbca", "share_of_atoms": 0.278, "formation_energy_eV_per_atom": -1.039, "structure_is_from": "the Materials Project"}, {"formula": "HCl", "space_group": "Cmc2_1", "share_of_atoms": 0.222, "formation_energy_eV_per_atom": -0.632, "structure_is_from": "the Materials Project"}], "energy_above_that_mixture_meV_per_atom": 49}, "structure": {"cell": {"a": 11.498, "b": 7.235, "c": 6.109, "beta": 100.69}, "sites": [["Cs", "2a", 0, 0, 0], ["Tc", "2a", 0.4038, 0, 0.3344], ["H", "2a", 0.3895, 0, 0.8192], ["Cl", "2a", 0.2918, 0, 0.6398], ["Cl", "2a", 0.5104, 0, 0.0382], ["Cl", "4b", 0.0283, 0.2706, 0.5173], ["Cl", "4b", 0.2749, 0.2281, 0.1577]], "relaxed_in": "r²SCAN+rVV10", "before_relaxation": {"source": "a calculated one from the Alexandria database", "space_group": "P1", "cell": {"a": 6.561, "b": 7.177, "c": 7.386, "alpha": 69.7, "beta": 64.45, "gamma": 82.57}, "sites": [["Cs", "1a", 0, 0, 0], ["Tc", "1a", 0.7475, 0.3539, 0.4715], ["H", "1a", 0.23, 0.3888, 0.464], ["Cl", "1a", 0.0433, 0.5085, 0.5152], ["Cl", "1a", 0.4701, 0.2179, 0.4274], ["Cl", "1a", 0.5498, 0.2372, 0.8438], ["Cl", "1a", 0.5688, 0.6592, 0.4589], ["Cl", "1a", 0.9511, 0.0568, 0.4903], ["Cl", "1a", 0.9627, 0.4728, 0.1016]]}}, "notes_on_the_results": {"notes": ["DFT reaches this structure both by itself and after a learned potential has taken the relaxation's first steps. No distortion of lower symmetry was looked for, except any that an order of spins or orbitals brings, so the crystal may be unstable against one.", "The crystal's relaxation began in space group P1 with 9 atoms in the primitive cell, and ended within 0.03 Å of the higher symmetry of space group Cm."], "on_the_method": {"known_error": "On compounds with a large volume per atom in our tests, it missed measured formation enthalpies by 0.06 eV per atom and volumes by 1.7% on average. Its competing phases and elements may have used any of our builds. Put on one zero, their energies agreed within 0.13 meV per atom in nine of ten, but about one magnetic run in fifty ended in another state."}}, "run_times": {"relaxation_and_ground_state": ["The learned potential PET-MAD, first guess at the structure, which DFT may not use (9 atoms): 11 s on 4 vCPUs (AMD EPYC).", "r²SCAN+rVV10 single point, 11 runs (spin-polarised): from 9 s (18 atoms, 18 k-points, light settings) to 28 s (18 atoms, 32 k-points, light settings) on 16 vCPUs (Intel Xeon), summing to 2.6 min.", "r²SCAN+rVV10 single point, 7 runs (9 atoms, 36 k-points): from 11 s (light settings) to 23 s (spin-polarised, light settings) on 4 vCPUs (Intel Xeon), summing to 2.1 min.", "r²SCAN+rVV10 relaxation, 8 runs (spin-polarised): from 11 s (9 atoms, 36 k-points, 2 steps) to 55 s (9 atoms, 48 k-points, 16 steps) on 16 vCPUs (Intel Xeon), summing to 3.7 min.", "r²SCAN+rVV10 single point with band energies, 3 runs (18 atoms, 75 k-points, spin-polarised): from 39 s (bands at 15 k-points) to 96 s (bands at 94 k-points) on 16 vCPUs (Intel Xeon), summing to 3.3 min.", "Together these used 2.7 vCPU-hours."]}}